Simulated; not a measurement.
{"material": "amorphous SiO₂/largely crystalline HfO₂ with an oxide layer of 75% Sr and 25% Nb", "family": "dipole layers between amorphous silica and largely crystalline hafnia", "design": {"dopant": "Nb", "codopant": "Sr", "share": 75}, "added_cations_1e14_per_cm2": {"Nb": 1.81, "Sr": 5.44}, "method": "Learned potentials made this structure. NEP89 quenched the two films, and PET-MAD relaxed them, and then, with every mass set to 25 u, melted the middle of the stack at 5000 K, held it at 3200 K for 4.5 ps, cooled it to 1400 K in 9 ps and then to 100 K, and relaxed it. r²SCAN at 500 eV (PAW, Γ point, dipole correction) then relaxed it for up to 12 steps, towards 0.12 eV/Å. Atoms tagged 0 stayed where the potentials put them, and those tagged 2 moved as one body. The undoped stacks' and crystalline oxides' values were calculated beforehand in the DFT code, with the same PAW files. A threshold shift is the vacuum step of a blank, which is the same stack with a layer of HfO₂, less this stack's.", "check_against_measurements": "This method missed its check: for six elements, differences between mean shifts were 0.32 V off, where 0.25 was allowed and predicting no change gives 0.44. That supports a large change's direction, and not its size. The other quantities are unchecked. No measured shift was compared for Nb. Measured with Sr alone, in other stacks: the most negative of five caps of unknown dose (Kirsch et al., Applied Physics Letters, 2008), whose shifts were 0.25 to 0.6 V in size (Sivasubramani et al., VLSI Symposium 2007).", "limits": "There is no silicon channel, gate metal or fixed charge, and the layer was put at the interface by hand. The potentials have no explicit long-range electrostatics. PET-MAD's energies favour large dipoles more than r²SCAN's do, so it probably exaggerates differences between layers. The slab's free faces can set its gap. The melt's height is fixed by an assumed volume for each oxide, which the added thickness mostly repeats.", "note": "This is one small glass. Its step scatters from glass to glass by 0.6 to 1.2 V, depending on the layer, so only the mean of many is a prediction. A state's shares are as the DFT code divides it among the atoms, and another division would give other shares.", "zero_of_the_shifts": "The blank only adds HfO₂ to HfO₂, which should shift nothing, yet its vacuum step lies 0.26 ± 0.05 V from that of the stack with no layer, for an unknown cause. So the zero of these shifts is unsure by about that much, and those from the blank were mostly more negative than the measured ones.", "threshold_shift_of_all_cells_V": {"mean": -0.974, "standard_error": 0.083, "cells": 128, "mean_from_the_stack_with_no_layer": -0.709}, "r2SCAN": {"vacuum_step_hafnia_less_silica_eV": -2.504, "slab_gap_eV": 3.504, "highest_filled_state_shares": {"Si": 0.04, "O": 0.94, "Hf": 0.0, "Sr": 0.02, "Nb": 0.0}, "lowest_empty_state_shares": {"Si": 0.0, "O": 0.39, "Hf": 0.6, "Sr": 0.0, "Nb": 0.0}, "threshold_shift_V": 1.111, "largest_force_left_eV_per_angstrom": 0.09, "dopants": {"Nb": {"effective_coordination_number": 4.06, "oxygen_bond_angstrom": 1.871, "share_of_its_oxygens_on_Si": 0.44, "share_of_its_oxygens_on_Hf": 0.11}, "Sr": {"effective_coordination_number": 5.08, "oxygen_bond_angstrom": 2.511, "share_of_its_oxygens_on_Si": 0.44, "share_of_its_oxygens_on_Hf": 0.52}}, "Si_O_Si_bridges": 40, "oxygens_on_one_Si": 16, "O_O_bonds": 0}, "structure_from_the_learned_potentials": {"cell_angstrom": [10.5, 10.5, 29.0], "elements": "Si O O O O O O O O O Si Si O Si O O O O O Si O O Si Si Si O O Si O O O O O Si Si Si Si O O O Si O Si O O Si O Si O O O O O O O Si Si O O Si O Si Si O O Si O O O O O Si Hf Hf O Hf Hf O O O Hf O Hf O O O O O O O O O O O Hf Hf O O O O O O O O O O O Hf O O O Hf O Hf Hf O Hf O O Hf O Hf Hf O O Hf O O Hf O O Hf Hf O Hf O O O Hf O Hf O O Hf O Sr Sr Nb O O O O O O O O Sr Sr Nb Sr O Sr O", "tags": "0100100000001111101000011001101000111101010101101010101100100110000111101112121222122222222111221122211212211212121112121222111221112121111212211111111111111111111", "positions_angstrom": [[1.001, 0.464, 6.096], [1.179, 9.619, 9.87], [0.733, 9.462, 5.469], [10.414, 1.648, 5.754], [2.581, 9.128, 12.0], [9.079, 9.995, 8.433], [3.467, 5.588, 7.308], [7.79, 6.24, 5.108], [2.524, 7.428, 5.483], [0.857, 7.606, 7.421], [3.625, 1.691, 6.56], [9.263, 5.832, 5.691], [8.922, 4.508, 11.389], [2.745, 9.356, 13.632], [2.172, 1.215, 11.131], [3.439, 3.374, 17.154], [7.44, 6.579, 11.328], [1.061, 4.887, 7.658], [3.61, 0.936, 16.539], [0.24, 6.236, 8.051], [2.949, 3.075, 7.046], [9.174, 3.035, 7.787], [0.988, 7.881, 5.818], [0.028, 5.061, 10.999], [0.804, 2.114, 11.003], [4.939, 6.402, 5.16], [7.831, 2.153, 5.73], [4.544, 2.302, 16.639], [0.057, 6.086, 9.676], [4.55, 7.909, 7.24], [4.022, 10.179, 10.053], [6.599, 3.22, 7.787], [0.977, 0.293, 7.702], [2.572, 4.368, 7.92], [7.516, 5.106, 10.7], [0.074, 10.482, 8.99], [9.237, 4.639, 16.433], [7.489, 9.012, 10.262], [10.41, 6.859, 5.098], [0.634, 5.683, 12.295], [3.802, 6.824, 6.275], [7.814, 2.392, 10.018], [9.294, 2.764, 6.164], [7.934, 4.941, 9.163], [5.089, 1.95, 5.892], [6.533, 7.848, 10.852], [4.015, 3.534, 11.998], [7.906, 3.385, 8.765], [0.816, 3.655, 10.516], [3.947, 0.714, 7.793], [4.321, 9.789, 13.848], [9.305, 6.053, 7.315], [10.342, 1.302, 9.932], [6.349, 5.993, 7.27], [7.859, 4.801, 15.696], [4.533, 3.589, 10.497], [7.565, 9.588, 8.764], [6.233, 4.165, 5.333], [10.341, 3.647, 15.819], [6.339, 5.727, 5.663], [6.504, 0.295, 8.538], [4.928, 0.701, 9.084], [2.508, 10.108, 10.712], [2.498, 0.951, 5.648], [7.126, 8.416, 7.745], [6.422, 2.822, 6.201], [9.533, 4.225, 5.438], [8.999, 4.321, 18.093], [5.644, 7.29, 9.587], [4.979, 2.11, 9.886], [5.809, 8.409, 12.151], [5.906, 7.376, 7.975], [0.138, 5.607, 18.643], [8.812, 3.074, 19.723], [0.025, 0.998, 16.465], [8.752, 7.072, 23.473], [5.41, 8.336, 19.695], [1.749, 8.326, 21.889], [5.156, 8.492, 16.003], [1.752, 0.352, 22.084], [3.501, 9.739, 22.373], [5.251, 8.327, 21.891], [3.418, 5.249, 18.139], [0.004, 5.922, 23.897], [3.501, 3.116, 23.844], [8.752, 5.6, 22.087], [0.001, 8.362, 23.846], [5.25, 3.076, 21.887], [6.997, 3.114, 23.843], [7.001, 8.365, 23.848], [3.503, 0.676, 23.897], [3.596, 1.746, 19.955], [3.42, 4.285, 20.149], [10.205, 7.199, 19.729], [3.502, 4.487, 22.372], [0.001, 9.737, 22.375], [1.688, 1.32, 18.355], [5.368, 2.59, 15.329], [0.002, 3.114, 23.842], [7.0, 0.675, 23.902], [1.752, 3.077, 21.888], [7.096, 7.287, 19.139], [5.406, 1.921, 18.026], [3.502, 5.925, 23.9], [3.121, 6.071, 16.327], [8.75, 8.327, 21.891], [5.253, 0.351, 22.083], [1.629, 8.32, 19.747], [5.318, 4.682, 18.352], [5.25, 5.601, 22.084], [4.364, 7.174, 18.358], [7.001, 9.737, 22.377], [10.483, 4.348, 20.275], [1.753, 7.072, 23.471], [5.18, 3.201, 19.67], [8.922, 9.435, 18.004], [10.16, 0.522, 18.382], [8.75, 0.35, 22.088], [7.015, 9.576, 20.327], [5.252, 1.822, 23.471], [7.396, 9.532, 14.697], [8.751, 1.823, 23.472], [5.251, 7.072, 23.473], [7.0, 5.926, 23.897], [8.44, 1.571, 18.481], [3.555, 0.313, 18.522], [5.232, 9.746, 18.359], [0.002, 0.675, 23.898], [1.752, 1.824, 23.471], [0.104, 9.656, 20.094], [1.958, 6.492, 18.979], [1.756, 2.783, 19.817], [7.0, 4.488, 22.372], [3.423, 9.333, 20.223], [0.002, 4.488, 22.372], [1.425, 4.023, 18.16], [7.01, 3.822, 20.266], [2.248, 9.148, 17.929], [8.602, 8.459, 19.694], [1.754, 5.602, 22.081], [1.437, 2.538, 16.436], [3.497, 8.366, 23.843], [8.75, 3.076, 21.889], [3.354, 8.021, 16.52], [3.388, 4.154, 9.389], [1.494, 5.412, 14.394], [6.501, 6.392, 16.92], [5.941, 8.588, 14.105], [8.516, 0.209, 12.126], [10.447, 1.847, 20.005], [6.023, 4.424, 10.807], [6.191, 6.794, 14.377], [7.521, 2.566, 13.086], [2.205, 3.076, 14.788], [10.431, 2.098, 12.382], [2.485, 8.084, 14.64], [6.23, 4.369, 13.843], [9.948, 0.202, 14.178], [8.527, 1.93, 11.761], [6.966, 0.162, 16.934], [1.785, 0.074, 14.0], [3.641, 1.749, 13.504], [10.114, 6.031, 16.721]]}, "structure_after_r2SCAN": {"cell_angstrom": [10.5, 10.5, 29.0], "elements": "Si O O O O O O O O O Si Si O Si O O O O O Si O O Si Si Si O O Si O O O O O Si Si Si Si O O O Si O Si O O Si O Si O O O O O O O Si Si O O Si O Si Si O O Si O O O O O Si Hf Hf O Hf Hf O O O Hf O Hf O O O O O O O O O O O Hf Hf O O O O O O O O O O O Hf O O O Hf O Hf Hf O Hf O O Hf O Hf Hf O O Hf O O Hf O O Hf Hf O Hf O O O Hf O Hf O O Hf O Sr Sr Nb O O O O O O O O Sr Sr Nb Sr O Sr O", "tags": "0100100000001111101000011001101000111101010101101010101100100110000111101112121222122222222111221122211212211212121112121222111221112121111212211111111111111111111", "positions_angstrom": [[1.001, 0.464, 6.096], [1.131, 9.615, 9.849], [0.733, 9.462, 5.469], [10.414, 1.648, 5.754], [2.442, 9.158, 11.962], [9.079, 9.995, 8.433], [3.467, 5.588, 7.308], [7.79, 6.24, 5.108], [2.524, 7.428, 5.483], [0.857, 7.606, 7.421], [3.625, 1.691, 6.56], [9.263, 5.832, 5.691], [8.885, 4.571, 11.39], [2.409, 9.467, 13.57], [2.083, 1.245, 11.092], [2.793, 3.595, 17.116], [7.334, 6.596, 11.369], [1.061, 4.887, 7.658], [2.936, 1.17, 16.456], [0.24, 6.236, 8.051], [2.949, 3.075, 7.046], [9.174, 3.035, 7.787], [0.988, 7.881, 5.818], [-0.02, 5.091, 10.964], [0.69, 2.126, 10.956], [4.939, 6.402, 5.16], [7.831, 2.153, 5.73], [3.895, 2.52, 16.588], [0.014, 6.116, 9.659], [4.55, 7.909, 7.24], [3.977, 10.2, 10.055], [6.599, 3.22, 7.787], [0.977, 0.293, 7.702], [2.572, 4.368, 7.92], [7.461, 5.131, 10.706], [0.054, 10.487, 8.966], [8.624, 4.888, 16.337], [7.48, 9.007, 10.269], [10.41, 6.859, 5.098], [0.603, 5.778, 12.218], [3.802, 6.824, 6.275], [7.8, 2.434, 10.048], [9.294, 2.764, 6.164], [7.888, 4.948, 9.172], [5.089, 1.95, 5.892], [6.472, 7.884, 10.852], [3.97, 3.516, 11.987], [7.906, 3.385, 8.765], [0.747, 3.678, 10.497], [3.947, 0.714, 7.793], [3.976, 9.935, 13.84], [9.305, 6.053, 7.315], [10.288, 1.31, 9.872], [6.349, 5.993, 7.27], [7.253, 4.968, 15.592], [4.498, 3.578, 10.484], [7.565, 9.588, 8.764], [6.233, 4.165, 5.333], [9.797, 3.962, 15.749], [6.339, 5.727, 5.663], [6.504, 0.295, 8.538], [4.92, 0.702, 9.085], [2.45, 10.141, 10.672], [2.498, 0.951, 5.648], [7.126, 8.416, 7.745], [6.422, 2.822, 6.201], [9.533, 4.225, 5.438], [8.351, 4.56, 17.987], [5.615, 7.306, 9.581], [4.972, 2.114, 9.879], [5.671, 8.491, 12.094], [5.906, 7.376, 7.975], [-0.538, 5.882, 18.566], [8.11, 3.341, 19.616], [-0.604, 1.214, 16.344], [8.035, 7.351, 23.383], [4.722, 8.608, 19.612], [1.031, 8.605, 21.798], [4.71, 8.595, 15.973], [1.034, 0.63, 21.993], [2.784, 10.017, 22.282], [4.533, 8.605, 21.8], [2.738, 5.49, 18.092], [-0.713, 6.201, 23.806], [2.783, 3.394, 23.754], [8.034, 5.878, 21.997], [-0.716, 8.641, 23.755], [4.532, 3.354, 21.797], [6.28, 3.393, 23.753], [6.283, 8.643, 23.758], [2.785, 0.954, 23.807], [2.878, 2.006, 19.907], [2.725, 4.543, 20.084], [9.499, 7.485, 19.618], [2.784, 4.766, 22.282], [-0.716, 10.016, 22.285], [0.997, 1.581, 18.275], [4.792, 2.761, 15.315], [-0.716, 3.392, 23.751], [6.283, 0.954, 23.812], [1.034, 3.356, 21.797], [6.41, 7.573, 19.054], [4.705, 2.112, 18.0], [2.784, 6.203, 23.809], [2.526, 6.341, 16.309], [8.033, 8.605, 21.8], [4.536, 0.63, 21.993], [0.922, 8.599, 19.644], [4.641, 4.908, 18.293], [4.533, 5.88, 21.994], [3.69, 7.388, 18.361], [6.283, 10.016, 22.287], [9.76, 4.629, 20.187], [1.035, 7.35, 23.38], [4.483, 3.438, 19.597], [8.239, 9.706, 17.901], [9.456, 0.8, 18.267], [8.033, 0.629, 21.998], [6.302, 9.872, 20.226], [4.534, 2.101, 23.381], [6.99, 9.538, 14.712], [8.034, 2.101, 23.382], [4.533, 7.351, 23.383], [6.282, 6.204, 23.807], [7.742, 1.843, 18.361], [2.847, 0.583, 18.46], [4.472, 9.938, 18.207], [-0.716, 0.953, 23.808], [1.035, 2.102, 23.38], [-0.606, 9.942, 20.003], [1.27, 6.755, 18.936], [1.057, 3.05, 19.734], [6.282, 4.767, 22.282], [2.719, 9.628, 20.147], [-0.715, 4.766, 22.281], [0.774, 4.304, 18.092], [6.31, 4.078, 20.179], [1.59, 9.388, 17.845], [7.903, 8.749, 19.599], [1.036, 5.88, 21.99], [0.809, 2.768, 16.343], [2.78, 8.644, 23.752], [8.033, 3.355, 21.798], [2.886, 8.281, 16.522], [3.361, 4.151, 9.396], [0.989, 5.633, 14.427], [5.896, 6.503, 16.856], [5.533, 8.663, 14.033], [8.229, 0.361, 12.237], [9.743, 2.126, 19.897], [5.961, 4.45, 10.815], [5.62, 6.867, 14.307], [7.395, 2.819, 13.128], [1.654, 3.263, 14.735], [10.324, 2.129, 12.336], [2.094, 8.24, 14.606], [5.761, 4.455, 13.658], [9.526, -0.049, 14.224], [8.396, 2.082, 11.855], [6.268, 0.357, 16.78], [1.382, 0.141, 13.865], [3.124, 1.906, 13.493], [9.417, 6.322, 16.659]]}, "run_times": ["melt and quench of 2 cells with the learned potential PET-MAD, 64 runs (163 atoms): 3,030 to 8,620 s each on 4 vCPUs (AMD EPYC, Intel Xeon).", "r²SCAN relaxation, 128 runs (163 atoms): 146 to 1,236 s each on 16 vCPUs (AMD EPYC, Intel Xeon).", "HSE06 single point, 4 runs (163 atoms): 432 to 804 s each on 16 vCPUs (AMD EPYC)."]}